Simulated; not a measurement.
{"formula": "Ba3Ca3As2P4", "space_group": "P-62m", "property": "spin–orbit splittings at the band edges", "method": {"name": "r²SCAN with spin–orbit coupling", "program": "dft", "known_error": "In our tests on 11 semiconductors with no atom heavier than tellurium, r²SCAN's split-off energies were typically 5% under the measured ones (in Carrier and Wei, arXiv:cond-mat/0403409), while its gaps are usually too narrow, and its spin splittings have had only one test against measurement (Sakano et al., arXiv:1205.3005)."}, "notes": ["The bands, and so the gap, were made self-consistent with spin–orbit coupling, with no atom moved."], "caution": "Some of these results are doubtful; see the notes after them.", "values": {"r²SCAN_gap_without_the_coupling_eV": 0.37, "r²SCAN_gap_with_the_coupling_eV": 0.34, "valence_top_at": "Γ", "conduction_bottom_at": "A", "valence_spin_splitting_meV": 0, "valence_spin_splitting_coefficient_α_eV_Å": 0.05, "conduction_spin_splitting_meV": 0, "conduction_spin_splitting_coefficient_α_eV_Å": "under 0.05"}, "structure": {"cell": {"a": 8.04, "c": 6.265}, "sites": [["Ba", "3f", 0.3693, 0, 0], ["Ca", "3g", 0.6833, 0, 0.5], ["As", "2e", 0, 0, 0.2076], ["P", "4h", "1/3", "2/3", 0.3211]], "relaxed_in": "r²SCAN+rVV10", "starting_structure": "a calculated one from the Open Quantum Materials Database"}, "ground_state": {"method": "r²SCAN+rVV10", "program": "dft", "energy_above_hull_meV_per_atom": 35, "magnetic_order": "none"}, "notes_on_the_results": {"notes": ["r²SCAN's gap with the coupling, 0.34 eV, is well under HSE06's with spin–orbit coupling, 0.69, which can make the spin splittings many times too large.", "Without the coupling, neither edge is a threefold level that lies clear of the other bands, so no split-off energy is given.", "Spins at the valence edge: the band's two branches lie within 1 meV of each other. Near Γ they part by 2αk, with a linear coefficient α of 0.05 eV Å along [0 0 1] and next to nothing across it. The two branches carry next to no spin.", "Spins at the conduction edge: the band's two branches lie within 1 meV of each other. Near A they have no splitting that is linear in k, or one with a coefficient under 0.05 eV Å.", "The remaining notes are on the crystal's structure and ground state.", "In r²SCAN+rVV10, a gap as narrow as this crystal's is often half the real one, or less."]}, "run_times": {"this_property": ["r²SCAN single point, 2 runs (12 atoms): 8 s (36 k-points) and 11 s (150 k-points) on 4 vCPUs (AMD EPYC).", "r²SCAN single point with band energies (12 atoms, 80 k-points, bands at 64 k-points): 15 s on 16 vCPUs (AMD EPYC).", "r²SCAN single point with band energies, 2 runs (12 atoms, 80 k-points): 11 s (bands at 21 k-points) and 17 s (bands at 24 k-points) on 4 vCPUs (AMD EPYC).", "r²SCAN+SOC single point with band energies (12 atoms, 80 k-points, with a search for the band edges over many further k-points): 46 s on 16 vCPUs (AMD EPYC).", "Together these used 19 vCPU-minutes."]}}